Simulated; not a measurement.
{"formula": "Ca2PtSnO6", "space_group": "P2_1/c", "property": "doping limits", "method": {"name": "r²SCAN supercells of the charged native defects, at one k-point, corrected for their size, and set against HSE06's band edges", "program": "VASP 6.6.1, with our DFT code for the band edges and the permittivity, and pydefect 0.10.1 for the correction", "known_error": "Where two crystals' limits differed by 0.75 eV or more, the one with the lower value had reached the higher measured carrier density in 26 of 26 p-type pairs, mostly against three oxides, and 36 of 47 n-type ones, and in wide gaps the limits can be too hopeful by 0.7 eV or more."}, "notes": ["The limits are from vacancies of Ca, Pt, Sn and O; interstitial Ca, Pt, Sn and O; the antisites O on Ca, O on Pt, O on Sn, Ca on O, Pt on O, Pt on Ca, Sn on O, Sn on Ca, Ca on Pt, Ca on Sn, Pt on Sn and Sn on Pt. Net charges are in brackets, with any spin. With its electrons paired, each is taken at its usual charges, or, if it has none, at growing charges of both signs, up to one that is too great for it, and beyond 4 only as far as its ions' full charges lead. Unpaired electrons are tried where one of those states has a level for them. A listed state needn't be the defect's stable one anywhere in the gap, and at a high charge may include carriers that the host traps beside it. The supercell has 80 atoms, and its images lie 10.9 Å apart. There, at one mean-value k-point, away from Γ, VASP relaxed 157 defect structures with PBEsol, and then, with r²SCAN, each defect's best at each charge that it held. A relaxation stops, often at its first step in the second functional, once it is predicted to gain under 4 meV more in the first or 8 meV in the second, and that gain is counted. One that runs out of steps may have up to 50 meV left. The size correction (after Kumagai and Oba) uses a static permittivity of 12.8 to 15.7 by axis.", "A limit is the Fermi level at which the first of these native defects costs nothing, and says nothing of whether a dopant dissolves or is shallow.", "The remaining notes are on the crystal's structure and ground state.", "In our tests on compounds of Rh, Ir, Pd, Pt or Au with oxygen or a halogen, the gap in r²SCAN was typically 30 to 50% narrower than HSE06's, which may itself be too wide."], "values": {"host_band_gap_eV": 2.76, "p_type_limit_above_valence_band_eV": 0.33, "n_type_limit_below_conduction_band_eV": 0.66, "growth_for_these_limits": "the best for each doping"}, "structure": {"cell": {"a": 5.456, "b": 5.64, "c": 9.451, "beta": 124.56}, "sites": [["Ca", "4e", 0.2319, 0.0589, 0.7487], ["Pt", "2a", 0, 0, 0], ["Sn", "2d", 0.5, 0, 0.5], ["O", "4e", 0.1398, 0.2014, 0.4462], ["O", "4e", 0.245, 0.6999, 0.4441], ["O", "4e", 0.3537, 0.0382, 0.2471]], "relaxed_in": "r²SCAN", "starting_structure": "a calculated one from the Alexandria database"}, "ground_state": {"method": "r²SCAN", "program": "our DFT code", "energy_above_hull_meV_per_atom": 37, "magnetic_order": "none"}, "notes_on_the_results": {"notes": ["Aligned by the mean electrostatic potential, HSE06's valence-band top lies 0.91 eV below r²SCAN's, and its conduction-band bottom 0.26 eV above r²SCAN's, whose gap is 1.59 eV with the supercell's settings. These values leave out spin–orbit coupling, which narrows the ground state's gap by 0.09 eV. In compounds of Pt, HSE06's gap may err either way, and the limits with it, which we haven't checked. The chemical potentials are bounded by the crystal's competing phases, calculated in our DFT code with r²SCAN at 0 K, and by O₂ at 1000 K and 1 bar, with free energies from CODATA and the NIST-JANAF tables. Any lower form of its own formula is ignored. These energies put the crystal 37 meV per atom above its competing phases of other formulas, so it is taken as level with them, which narrows the chemical potentials' range or fixes them.", "p-type limit: 0.33 eV, counted from the valence-band top into the gap. With the Fermi level there, Sn on Ca (2+) costs nothing. This is with chemical potentials, counted from the elements at 0 K, of −5.52 eV for Ca, −0.14 eV for Pt, −3.68 eV for Sn and −1.10 eV for O, in equilibrium with O₂ gas at 1000 K and 1 bar, solid CaPtO₃ from the Materials Project, solid CaSnO₃ from the Materials Project and solid Ca₂SnO₄ from the Materials Project.", "In that growth, with the Fermi level at the valence-band top, the formation energies, in the order in which the donors would pin it, are −0.65 eV for Sn on Ca (2+), 0.28 eV for Pt on Ca (2+), 0.72 eV for the O vacancy (2+), 2.75 eV for Pt on O (4+), 3.48 eV for interstitial Pt (4+), 4.17 eV for interstitial Sn (4+), 3.17 eV for Pt on O (3+, spin 1/2), 4.49 eV for Ca on O (4+), 3.38 eV for interstitial Pt (3+, spin 1/2), 4.52 eV for Sn on O (4+), 1.16 eV for the O vacancy (+, spin 1/2), 1.35 eV for Pt on Ca (+, spin 1/2), 4.64 eV for Ca on O (3+, spin 1/2), 3.16 eV for interstitial Ca (2+), 5.37 eV for interstitial Sn (3+, spin 1/2), 3.64 eV for Pt on O (2+), 5.67 eV for Sn on O (3+, spin 1/2), 3.84 eV for interstitial Pt (2+), 5.32 eV for Ca on O (2+), 6.50 eV for Sn on O (2+), 6.51 eV for interstitial Sn (2+), 4.33 eV for Pt on O (+, spin 1/2), 5.60 eV for interstitial Ca (+, spin 1/2), 6.32 eV for interstitial Pt (+, spin 1/2), 7.20 eV for Ca on O (+, spin 1/2) and 8.43 eV for interstitial Sn (+, spin 1/2). Where a defect costs more at a greater charge, by these energies it never takes that charge with the Fermi level in the gap. Sn on Ca (2+) has 8 O at 2.13 to 2.69 Å, where Ca had 8 O at 2.30 to 2.79 Å.", "n-type limit: 0.66 eV, counted from the conduction-band bottom into the gap. With the Fermi level there, Ca on Sn (2−) costs nothing. This is with chemical potentials, counted from the elements at 0 K, of −5.52 eV for Ca, 0.00 eV for Pt, −3.53 eV for Sn and −1.15 eV for O, in equilibrium with elemental Pt, solid CaPtO₃ from the Materials Project, solid CaSnO₃ from the Materials Project and solid CaPt₃O₆ (structure by analogy). The limit depends on how stable solid CaPt₃O₆ really is, for which only a predicted structure was used.", "In that growth, with the Fermi level at the conduction-band bottom, the formation energies, in the order in which the acceptors would pin it, are −1.32 eV for Ca on Sn (2−), −1.02 eV for Ca on Pt (2−), −1.46 eV for the Sn vacancy (4−), −0.46 eV for the Sn vacancy (3−, spin 1/2), −0.15 eV for Pt on Sn (−, spin 1/2), −0.19 eV for Pt on Sn (2−, spin 1), −0.16 eV for the Ca vacancy (2−), −0.23 eV for the Pt vacancy (4−), 1.20 eV for O on Sn (4−), 1.92 eV for O on Sn (3−, spin 1/2), 2.66 eV for O on Pt (4−), 3.94 eV for O on Sn (5−, spin 1/2), 5.32 eV for O on Sn (6−), 4.11 eV for O on Ca (4−), 3.36 eV for O on Ca (3−, spin 1/2), 1.12 eV for Ca on Sn (−, spin 1/2), 3.57 eV for O on Pt (3−, spin 1/2), 2.40 eV for O on Ca (2−), 3.12 eV for interstitial O (2−), 3.20 eV for O on Sn (2−), 5.12 eV for O on Pt (2−), 2.98 eV for interstitial O (−, spin 1/2), 4.82 eV for O on Ca (−, spin 1/2) and 5.57 eV for O on Sn (−, spin 1/2). Where a defect costs more at a greater charge, by these energies it never takes that charge with the Fermi level in the gap. Ca on Sn (2−) has 6 O at 2.19 Å, where Sn had 6 O at 2.06 Å.", "O on Ca (2+), O on Ca (+), O on Pt (2+), O on Pt (+), O on Sn (2+), O on Sn (+), Pt on O (6+), Pt on O (5+), Sn on O (6+) and Sn on O (5+) are left out, since each doesn't hold that charge here, and takes electrons from the valence band or from distant atoms. O on Pt (6−), O on Pt (5−), Ca on O (2−), Ca on O (−), Pt on O (2−), Pt on O (−), Pt on Sn (3−), Sn on O (2−), Sn on O (−), Sn on Pt (2−) and Sn on Pt (−) are left out, since each doesn't hold that charge here, and gives electrons to the conduction band or to distant atoms. Whether a defect holds a charge was tested only in PBEsol or r²SCAN, so a state that is left out might be held with the Fermi level between r²SCAN's band edge and HSE06's. The p-type limit lies beyond r²SCAN's own band edge, so such a state could pin the Fermi level sooner. One of the runs for O on Pt (2−) gave no usable energy, so a cheaper form may have been missed. A hole or an electron in a wide orbital that is made of a band's own states is taken to move with that band's edge from r²SCAN to HSE06. The formation energies above include that change, which is 0.26 eV for interstitial Ca (+, spin 1/2), 0.26 eV for interstitial Pt (+, spin 1/2), 0.91 eV for O on Ca (−, spin 1/2), 0.91 eV for O on Sn (−, spin 1/2) and 0.91 eV for Ca on Sn (−, spin 1/2)."]}, "run_times": {"this_property": ["Our DFT code, r²SCAN single point (20 atoms, 36 k-points): 11 s on 4 vCPUs (AMD EPYC).", "Our DFT code, HSE06 single point with band energies (20 atoms, 40 k-points, bands at 2 k-points): 87 s on 16 vCPUs (AMD EPYC).", "Our DFT code, r²SCAN single point with band energies (20 atoms, 72 k-points, bands at 4 k-points): 14 s on 4 vCPUs (AMD EPYC).", "Our DFT code, r²SCAN DFPT Γ-point phonons, permittivity and Born charges with their ground state (20 atoms, 72 k-points, further k-points of its own for the field's response): 91 s on 16 vCPUs (AMD EPYC).", "pydefect, finite-size charge corrections, 208 runs: 2 to 3 s each on 4 vCPUs, summing to 7.7 min.", "Its runs, timed or not, include those on the perfect crystal, and any on an element, but not those behind its hull of competing phases."]}}